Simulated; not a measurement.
{"formula": "Ga2O3", "space_group": "C2/m", "property": "the gap and the moments in HISS, a hybrid with two range separations", "method": {"name": "a middle-range hybrid, starting from the crystal as relaxed in r²SCAN", "program": "dft", "run_in": "HISS", "in_general": "HISS has exact exchange only at middle range (Lucero et al., 2012). Spin–orbit coupling and zero-point motion are left out. Allowing for those, in our tests it usually beat HSE06 in main-group semiconductors above 1.5 eV (tetrahedral ones mostly within 0.3), copper and silver halides, and wide-gap ionic crystals, though there it stays too narrow. Narrower gaps were too wide, and transition-metal oxides' by up to 3 eV. The DFT code gives the levels and the moments, and our own scripts find the band edges among them.", "caveats": ["The authors of HISS fitted its three parameters partly to the band gaps of a small set of solids, and this crystal may have been among them."]}, "notes": ["The DFT code calculated the crystal as relaxed in r²SCAN, with no atom moved, in HISS, which has exact exchange only at middle range, on PBE: at most 36%, where two electrons are 0.8 Å apart, and none where they meet or are far apart."], "structure": {"cell": {"a": 12.257, "b": 3.039, "c": 5.808, "beta": 103.8}, "sites": [["Ga", "4i", 0.0905, 0, 0.2948], ["Ga", "4i", 0.3413, 0, 0.1855], ["O", "4i", 0.1642, 0, 0.6091], ["O", "4i", 0.1733, 0, 0.0635], ["O", "4i", 0.4963, 0, 0.7562]], "relaxed_in": "r²SCAN", "starting_structure": "a measured one from the Crystallography Open Database"}, "values": {"band_gap_by_HISS_in_eV": 5.34, "excess_of_the_least_direct_gap_over_the_band_gap_by_HISS_in_eV": 0}, "notes_on_the_results": {"notes": ["Band gap (HISS): 5.34 eV, direct, at Γ. The valence bands are as high at a point near k = (1, 0.1, −0.5), to within 0.01 eV. r²SCAN's own gap is 3.02 eV, and its least direct gap is 3.05 eV. Here k is in the reciprocal axes of the conventional cell."]}, "run_times": {"this_calculation": ["HISS single point with band energies (10 atoms, 72 k-points, bands at 5 k-points): 96 s on 16 vCPUs (Intel Xeon)."]}}